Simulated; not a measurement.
{"formula": "C4H12BKO12Sr", "space_group": "P1", "property": "piezoelectric response", "method": {"name": "r²SCAN+rVV10, from the Berry phases and stresses of strained cells, the Born charges and the vibrations at Γ, at 0 K, with the response to a field in r²SCAN", "program": "dft", "known_error": "In our tests of r²SCAN on three crystals like wurtzite, d₃₃ was 2 to 20% from the measured one, and a soft crystal's coefficients, or those whose electrons' and atoms' parts largely cancel, can be much further off."}, "notes": ["The H nuclei's zero-point motion is left out, and can change the response greatly where a hydrogen bond is short or a group of atoms turns easily.", "The coefficients are the independent ones of one domain, in Voigt's notation, with x along a and y in the plane of a and b. e is for a held strain, and d for a free crystal. Both change sign in the inverted crystal.", "The remaining notes are on the crystal's structure and ground state.", "The gap in r²SCAN+rVV10 is typically 20 to 30% too narrow, by our tests."], "values": {"largest_longitudinal_e_C_per_m2": 0.29, "largest_longitudinal_d_pC_per_N": 10.8, "largest_shear_d_pC_per_N": 23.6, "size_of_hydrostatic_d_pC_per_N": 2.5, "largest_longitudinal_g_mV_m_per_N": 195, "largest_thickness_coupling_k2_percent": 2.9, "largest_shear_thickness_coupling_k2_percent": 11.6, "largest_clamped_film_e31f_C_per_m2": 0.49, "largest_harvesting_figure_GPa": 4.9, "e_C_per_m2": {"e11": 0.05, "e12": -0.13, "e13": 0.21, "e14": -0.1, "e15": -0.13, "e16": -0.09, "e21": -0.06, "e22": 0.26, "e23": -0.21, "e24": 0.08, "e25": -0.04, "e26": 0.01, "e31": -0.09, "e32": -0.14, "e33": -0.04, "e34": -0.11, "e35": 0.07, "e36": -0.06}, "d_pC_per_N": {"d11": -0.3, "d12": -5.4, "d13": 5.9, "d14": -9.5, "d15": -5.8, "d16": -7.9, "d21": -1.8, "d22": 9.3, "d23": -6.2, "d24": 7.8, "d25": -3.0, "d26": 3.1, "d31": -0.9, "d32": -2.8, "d33": 1.6, "d34": -10.4, "d35": 5.1, "d36": -7.1}}, "structure": {"cell": {"a": 6.381, "b": 6.748, "c": 7.044, "alpha": 83.58, "beta": 73.29, "gamma": 75.94}, "sites": [["K", "1a", -0.0043, 0.0019, -0.0025], ["Sr", "1a", 0.3028, 0.4438, 0.1847], ["H", "1a", 0.0132, 0.7061, 0.723], ["H", "1a", 0.1225, 0.8542, 0.4184], ["H", "1a", 0.2246, 0.1017, 0.549], ["H", "1a", 0.3685, 0.89, 0.5892], ["H", "1a", 0.4797, 0.0238, 0.0085], ["H", "1a", 0.5181, 0.8896, 0.1905], ["H", "1a", 0.5756, 0.2024, 0.6861], ["H", "1a", 0.6183, 0.6329, 0.3975], ["H", "1a", 0.7045, 0.0041, 0.5832], ["H", "1a", 0.8285, 0.3869, 0.6942], ["H", "1a", 0.8387, 0.2712, 0.38], ["H", "1a", 0.9215, 0.7571, 0.4285], ["B", "1a", 0.8024, 0.483, 0.1463], ["C", "1a", 0.2039, 0.4005, 0.7325], ["C", "1a", 0.6, 0.6684, 0.7767], ["C", "1a", 0.7867, 0.4923, 0.8132], ["C", "1a", 0.9961, 0.5669, 0.8162], ["O", "1a", 0.0595, 0.7856, 0.3379], ["O", "1a", 0.2167, 0.9588, 0.5815], ["O", "1a", 0.2436, 0.3643, 0.5529], ["O", "1a", 0.3172, 0.3051, 0.848], ["O", "1a", 0.4233, 0.7201, 0.9099], ["O", "1a", 0.5025, 0.0314, 0.1371], ["O", "1a", 0.6008, 0.6102, 0.2695], ["O", "1a", 0.6402, 0.7533, 0.602], ["O", "1a", 0.7252, 0.1364, 0.6064], ["O", "1a", 0.7283, 0.3906, 0.9996], ["O", "1a", 0.9269, 0.3315, 0.2596], ["O", "1a", 0.9632, 0.6026, 0.0165]], "relaxed_in": "r²SCAN+rVV10", "starting_structure": "a measured one from the Crystallography Open Database"}, "ground_state": {"method": "r²SCAN+rVV10", "program": "dft", "energy_above_hull_meV_per_atom": 69, "magnetic_order": "none"}, "notes_on_the_results": {"notes": ["Elastic constants, with the atoms free and no field: C₁₁ = 72.2, C₁₂ = 23.7, C₁₃ = 25.0, C₂₂ = 54.5, C₂₃ = 34.6, C₃₃ = 83.4, C₄₄ = 11.5, C₅₅ = 18.1 and C₆₆ = 14.7 GPa, among others.", "The longitudinal e is largest in size along (x, y, z) = (−0.69, 0.13, 0.71), at −0.29 C/m². Of that, −0.10 comes from the electrons with the atoms held, and −0.19 from the atoms' shifts.", "A plate's most nearly longitudinal thickness vibration has a coupling k² of up to 2.9%, with the plate's normal along (x, y, z) = (−0.10, 0.99, 0.00). Along it, the static permittivity with the cell held is 5.1, and the stiffness against stretching is 54 GPa. A shear thickness vibration's k² is up to 11.6%, with the normal along (x, y, z) = (0.32, −0.89, 0.33). Its motion is along (x, y, z) = (0.52, 0.41, 0.75), with an e of 0.28 C/m² in size and a stiffness at zero field of 12.8 GPa. The static permittivity along that normal is 5.4.", "In a film that its substrate holds in the plane, the transverse coefficient e₃₁,f, which is the charge on its faces for a stretch in the plane, is up to 0.49 C/m² in size, with the film's normal along (x, y, z) = (0.59, −0.47, 0.66). With that normal, e₃₁,f is −0.49 C/m² for a stretch along (x, y, z) = (0.32, 0.88, 0.35), against +0.02 for one across that. Of the −0.49, +0.11 comes from the electrons with the atoms held, and −0.60 from the atoms' shifts. The harvesting figure e₃₁,f²/ε is up to 4.9 GPa, with the normal along (x, y, z) = (−0.38, 0.92, 0.09), where the film's relative permittivity is 5.5.", "In size, the largest longitudinal d is 10.8 pC/N, along (x, y, z) = (0.40, −0.46, 0.79). The largest voltage coefficient g of a plate with electrodes on its faces, which is d over the free crystal's permittivity, both along its normal, is 195 mV m/N, along (x, y, z) = (−0.06, 0.99, 0.12). The largest shear coefficient of any cut is 23.6 pC/N in size, with the field along (x, y, z) = (0.26, −0.88, 0.40), and the shear in a plane that contains the field. The hydrostatic coefficient, which is the polarisation that an equal pressure on all sides gives, is 2.5 pC/N in size."]}, "run_times": {"this_property": ["r²SCAN+rVV10 finite-difference Γ-point phonons with their ground state (31 atoms, 36 k-points): 8.2 min on 16 vCPUs (AMD EPYC).", "r²SCAN DFPT permittivity and Born charges with their ground state (31 atoms, 36 k-points, further k-points of its own for the field's response): 16 s on 16 vCPUs (AMD EPYC).", "r²SCAN+rVV10 single point with Berry-phase polarisation, 13 runs (31 atoms, 4×4×4 k-mesh): 6 to 25 s each on 16 vCPUs, summing to 3.0 min.", "Together these used 3.1 vCPU-hours."]}}